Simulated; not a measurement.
{"material": "amorphous Ga₀.₇La₀.₃O₁.₅ on 4H-SiC", "family": "amorphous insulators on GaN and silicon carbide", "design": {"channel": "4H-SiC", "host": "Ga", "guest": "La", "share": 0.3, "nitrogen": 0}, "what": "one periodic stack of amorphous Ga₀.₇La₀.₃O₁.₅ and 4H-SiC(0001), with two interfaces", "formula": "Ga28La12C120H24O72Si120", "method": "Quenched from the melt with the learned potential PET-MAD, and partly relaxed in r²SCAN with the channel's inner planes held. The barriers use this stack's line-up, HSE06 edges for the channel, and dielectric-dependent PBE0 edges for the vibrating glass. The channel is two mirrored halves, whose backs are capped with hydrogen and face each other across a gap.", "check_against_measurements": {"summary": "Barriers for holes were compared with 18 photoemission values from three groups, mostly of simple oxides on GaN. A change of insulator within one group's values was 0.63 eV off, against 1.03 eV for predicting no change, but among the metal oxides alone it was hardly better than predicting no change. Barriers for electrons failed the same check (1.6 eV off, no better than no change), and oxynitrides, the interface's own dipole and the other properties are unchecked.", "properties": {"barrier for holes": {"bar": "missed, with an error in a change of 0.63 eV, where 0.5 was allowed and predicting no change gives 1.03", "least_change_taken_as_resolved": "0.65 eV"}}, "failed": {"barrier for electrons": "an error in a change of 1.63 eV, against a bar of 0.50 and 1.60 for predicting no change"}}, "known_limit": "Against 12 measured cases on GaN and SiC, ten of this method's conduction edges were within about 0.8 eV, as often high as low. MgO's was about 3 eV too low, and that of an oxide of Al and Ti 1.5 eV too high. So a change in the barrier for electrons between insulators was no better than predicting none.", "caveats": ["By our own rule, a cell is partly crystallised if its cations' strongest Bragg peak is over half a perfect crystal's. Glassy ones have 0.15 to 0.4 of it, and some lie between.", "The hybrid's gaps of these glasses can miss those of real films by about 2 eV either way. Silica's is 9.9 eV against a measured 8.9 (Afanas'ev and Stesmans, 2000), and MgO's barriers on GaN are 2.3 eV for holes and 0.1 for electrons, against a measured 1.2 and 2.8 (Supardan and colleagues, 2019)."], "quench_ps": 14.1, "partly_crystallised": false, "strongest_bragg_peak_of_the_cations": 0.224, "barriers_ev": {"electrons": -0.298, "holes": 2.225}, "r2scan_gap_at_one_k_point_ev": 1.888, "largest_force_left_ev_angstrom": 0.065, "structure_from_learned_potential": {"lattice_angstrom": [[9.228, 5.328, 0.0], [-9.228, 5.328, 0.0], [0.0, 0.0, 45.198]], "sites_fractional": [["Si", 0.9997, 0.5025, 0.6066], ["Si", 0.1676, 0.8361, 0.6073], ["Si", 0.0017, 0.0005, 0.6063], ["Si", 0.1681, 0.3343, 0.6055], ["Si", 0.3289, 0.6657, 0.6053], ["Si", 0.3329, 0.1659, 0.6066], ["Si", 0.4995, 0.501, 0.6044], ["Si", 0.6668, 0.836, 0.6049], ["Si", 0.4989, 0.0006, 0.6064], ["Si", 0.6674, 0.336, 0.6054], ["Si", 0.8325, 0.6726, 0.6082], ["Si", 0.8381, 0.1698, 0.6081], ["C", 0.1657, 0.6683, 0.5925], ["C", 0.3344, 0.0015, 0.5924], ["C", 0.1677, 0.1674, 0.5923], ["C", 0.3327, 0.5017, 0.5916], ["C", 0.4969, 0.8332, 0.5925], ["C", 0.4993, 0.3334, 0.5923], ["C", 0.6671, 0.6686, 0.5919], ["C", 0.8349, 0.0035, 0.593], ["C", 0.6694, 0.1674, 0.5933], ["C", 0.8335, 0.5047, 0.5934], ["C", 0.9999, 0.8336, 0.5929], ["C", 0.0003, 0.3346, 0.593], ["Si", 0.1665, 0.667, 0.5507], ["Si", 0.3333, 0.0002, 0.5507], ["Si", 0.1669, 0.1665, 0.5506], ["Si", 0.3331, 0.5004, 0.5501], ["Si", 0.499, 0.8331, 0.5505], ["Si", 0.4997, 0.333, 0.5504], ["Si", 0.6673, 0.667, 0.5504], ["Si", 0.8338, 0.0012, 0.5509], ["Si", 0.6675, 0.1666, 0.5509], ["Si", 0.8335, 0.5015, 0.5511], ["Si", 0.9997, 0.833, 0.551], ["Si", 0.9995, 0.333, 0.5509], ["C", 0.1667, 0.5, 0.5368], ["C", 0.3333, 0.8333, 0.5368], ["C", 0.1667, 1.0, 0.5368], ["C", 0.3333, 0.3333, 0.5368], ["C", 0.5, 0.6667, 0.5368], ["C", 0.5, 0.1667, 0.5368], ["C", 0.6667, 0.5, 0.5368], ["C", 0.8333, 0.8333, 0.5368], ["C", 0.6667, 1.0, 0.5368], ["C", 0.8333, 0.3333, 0.5368], ["C", 0.0, 0.6667, 0.5368], ["C", 0.0, 0.1667, 0.5368], ["Si", 0.1667, 0.5, 0.4949], ["Si", 0.3333, 0.8333, 0.4949], ["Si", 0.1667, 1.0, 0.4949], ["Si", 0.3333, 0.3333, 0.4949], ["Si", 0.5, 0.6667, 0.4949], ["Si", 0.5, 0.1667, 0.4949], ["Si", 0.6667, 0.5, 0.4949], ["Si", 0.8333, 0.8333, 0.4949], ["Si", 0.6667, 1.0, 0.4949], ["Si", 0.8333, 0.3333, 0.4949], ["Si", 0.0, 0.6667, 0.4949], ["Si", 0.0, 0.1667, 0.4949], ["C", 0.1667, 0.6667, 0.4809], ["C", 0.3333, 0.0, 0.4809], ["C", 0.1667, 0.1667, 0.4809], ["C", 0.3333, 0.5, 0.4809], ["C", 0.5, 0.8333, 0.4809], ["C", 0.5, 0.3333, 0.4809], ["C", 0.6667, 0.6667, 0.4809], ["C", 0.8333, 0.0, 0.4809], ["C", 0.6667, 0.1667, 0.4809], ["C", 0.8333, 0.5, 0.4809], ["C", 0.0, 0.8333, 0.4809], ["C", 0.0, 0.3333, 0.4809], ["Si", 0.1667, 0.6667, 0.4392], ["Si", 0.3333, 0.0, 0.4392], ["Si", 0.1667, 0.1667, 0.4392], ["Si", 0.3333, 0.5, 0.4392], ["Si", 0.5, 0.8333, 0.4392], ["Si", 0.5, 0.3333, 0.4392], ["Si", 0.6667, 0.6667, 0.4392], ["Si", 0.8333, 0.0, 0.4392], ["Si", 0.6667, 0.1667, 0.4392], ["Si", 0.8333, 0.5, 0.4392], ["Si", 0.0, 0.8333, 0.4392], ["Si", 0.0, 0.3333, 0.4392], ["C", 1.0, 0.5, 0.4254], ["C", 0.1667, 0.8333, 0.4254], ["C", 0.0, 0.0, 0.4254], ["C", 0.1667, 0.3333, 0.4254], ["C", 0.3333, 0.6667, 0.4254], ["C", 0.3333, 0.1667, 0.4254], ["C", 0.5, 0.5, 0.4254], ["C", 0.6667, 0.8333, 0.4254], ["C", 0.5, 1.0, 0.4254], ["C", 0.6667, 0.3333, 0.4254], ["C", 0.8333, 0.6667, 0.4254], ["C", 0.8333, 0.1667, 0.4254], ["Si", 1.0, 0.5, 0.3835], ["Si", 0.1667, 0.8333, 0.3835], ["Si", 0.0, 0.0, 0.3835], ["Si", 0.1667, 0.3333, 0.3835], ["Si", 0.3333, 0.6667, 0.3835], ["Si", 0.3333, 0.1667, 0.3835], ["Si", 0.5, 0.5, 0.3835], ["Si", 0.6667, 0.8333, 0.3835], ["Si", 0.5, 1.0, 0.3835], ["Si", 0.6667, 0.3333, 0.3835], ["Si", 0.8333, 0.6667, 0.3835], ["Si", 0.8333, 0.1667, 0.3835], ["C", 0.1667, 0.6667, 0.3695], ["C", 0.3333, 0.0, 0.3695], ["C", 0.1667, 0.1667, 0.3695], ["C", 0.3333, 0.5, 0.3695], ["C", 0.5, 0.8333, 0.3695], ["C", 0.5, 0.3333, 0.3695], ["C", 0.6667, 0.6667, 0.3695], ["C", 0.8333, 0.0, 0.3695], ["C", 0.6667, 0.1667, 0.3695], ["C", 0.8333, 0.5, 0.3695], ["C", 0.0, 0.8333, 0.3695], ["C", 0.0, 0.3333, 0.3695], ["H", 0.1667, 0.6667, 0.3459], ["H", 0.3333, 0.0, 0.3459], ["H", 0.1667, 0.1667, 0.3459], ["H", 0.3333, 0.5, 0.3459], ["H", 0.5, 0.8333, 0.3459], ["H", 0.5, 0.3333, 0.3459], ["H", 0.6667, 0.6667, 0.3459], ["H", 0.8333, 0.0, 0.3459], ["H", 0.6667, 0.1667, 0.3459], ["H", 0.8333, 0.5, 0.3459], ["H", 0.0, 0.8333, 0.3459], ["H", 0.0, 0.3333, 0.3459], ["Si", 0.0041, 0.501, 0.9987], ["Si", 0.1702, 0.8382, 0.9981], ["Si", 0.9972, 0.0007, 0.9989], ["Si", 0.161, 0.3288, 0.0005], ["Si", 0.3351, 0.6716, 0.0009], ["Si", 0.3321, 0.1661, 0.0013], ["Si", 0.4981, 0.5021, 0.9995], ["Si", 0.6649, 0.8345, 0.9994], ["Si", 0.5032, 0.0032, 0.0007], ["Si", 0.6685, 0.3373, 0.9999], ["Si", 0.8338, 0.6667, 0.9969], ["Si", 0.8308, 0.1692, 0.0006], ["C", 0.1672, 0.6704, 0.0132], ["C", 0.3348, 0.0009, 0.0139], ["C", 0.1645, 0.1645, 0.0141], ["C", 0.3305, 0.5001, 0.013], ["C", 0.5009, 0.836, 0.0146], ["C", 0.5002, 0.3357, 0.0137], ["C", 0.6672, 0.6672, 0.0127], ["C", 0.8326, 0.0018, 0.0135], ["C", 0.6666, 0.1702, 0.014], ["C", 0.8362, 0.5024, 0.0126], ["C", 0.0005, 0.8347, 0.0116], ["C", 0.9984, 0.3336, 0.0143], ["Si", 0.1664, 0.6676, 0.0553], ["Si", 0.3333, 0.9996, 0.0557], ["Si", 0.1657, 0.1658, 0.0558], ["Si", 0.3329, 0.5001, 0.0555], ["Si", 0.5002, 0.8338, 0.056], ["Si", 0.5004, 0.3341, 0.0557], ["Si", 0.6671, 0.6666, 0.055], ["Si", 0.8335, 0.0003, 0.0555], ["Si", 0.6667, 0.1674, 0.0559], ["Si", 0.834, 0.5008, 0.055], ["Si", 0.9999, 0.8333, 0.0547], ["Si", 0.9996, 0.3335, 0.0558], ["C", 0.1667, 0.5, 0.0695], ["C", 0.3333, 0.8333, 0.0695], ["C", 0.1667, 1.0, 0.0695], ["C", 0.3333, 0.3333, 0.0695], ["C", 0.5, 0.6667, 0.0695], ["C", 0.5, 0.1667, 0.0695], ["C", 0.6667, 0.5, 0.0695], ["C", 0.8333, 0.8333, 0.0695], ["C", 0.6667, 1.0, 0.0695], ["C", 0.8333, 0.3333, 0.0695], ["C", 0.0, 0.6667, 0.0695], ["C", 0.0, 0.1667, 0.0695], ["Si", 0.1667, 0.5, 0.1114], ["Si", 0.3333, 0.8333, 0.1114], ["Si", 0.1667, 1.0, 0.1114], ["Si", 0.3333, 0.3333, 0.1114], ["Si", 0.5, 0.6667, 0.1114], ["Si", 0.5, 0.1667, 0.1114], ["Si", 0.6667, 0.5, 0.1114], ["Si", 0.8333, 0.8333, 0.1114], ["Si", 0.6667, 1.0, 0.1114], ["Si", 0.8333, 0.3333, 0.1114], ["Si", 0.0, 0.6667, 0.1114], ["Si", 0.0, 0.1667, 0.1114], ["C", 0.1667, 0.6667, 0.1254], ["C", 0.3333, 0.0, 0.1254], ["C", 0.1667, 0.1667, 0.1254], ["C", 0.3333, 0.5, 0.1254], ["C", 0.5, 0.8333, 0.1254], ["C", 0.5, 0.3333, 0.1254], ["C", 0.6667, 0.6667, 0.1254], ["C", 0.8333, 0.0, 0.1254], ["C", 0.6667, 0.1667, 0.1254], ["C", 0.8333, 0.5, 0.1254], ["C", 0.0, 0.8333, 0.1254], ["C", 0.0, 0.3333, 0.1254], ["Si", 0.1667, 0.6667, 0.1671], ["Si", 0.3333, 0.0, 0.1671], ["Si", 0.1667, 0.1667, 0.1671], ["Si", 0.3333, 0.5, 0.1671], ["Si", 0.5, 0.8333, 0.1671], ["Si", 0.5, 0.3333, 0.1671], ["Si", 0.6667, 0.6667, 0.1671], ["Si", 0.8333, 0.0, 0.1671], ["Si", 0.6667, 0.1667, 0.1671], ["Si", 0.8333, 0.5, 0.1671], ["Si", 0.0, 0.8333, 0.1671], ["Si", 0.0, 0.3333, 0.1671], ["C", 1.0, 0.5, 0.1809], ["C", 0.1667, 0.8333, 0.1809], ["C", 0.0, 0.0, 0.1809], ["C", 0.1667, 0.3333, 0.1809], ["C", 0.3333, 0.6667, 0.1809], ["C", 0.3333, 0.1667, 0.1809], ["C", 0.5, 0.5, 0.1809], ["C", 0.6667, 0.8333, 0.1809], ["C", 0.5, 1.0, 0.1809], ["C", 0.6667, 0.3333, 0.1809], ["C", 0.8333, 0.6667, 0.1809], ["C", 0.8333, 0.1667, 0.1809], ["Si", 1.0, 0.5, 0.2228], ["Si", 0.1667, 0.8333, 0.2228], ["Si", 0.0, 0.0, 0.2228], ["Si", 0.1667, 0.3333, 0.2228], ["Si", 0.3333, 0.6667, 0.2228], ["Si", 0.3333, 0.1667, 0.2228], ["Si", 0.5, 0.5, 0.2228], ["Si", 0.6667, 0.8333, 0.2228], ["Si", 0.5, 1.0, 0.2228], ["Si", 0.6667, 0.3333, 0.2228], ["Si", 0.8333, 0.6667, 0.2228], ["Si", 0.8333, 0.1667, 0.2228], ["C", 0.1667, 0.6667, 0.2368], ["C", 0.3333, 0.0, 0.2368], ["C", 0.1667, 0.1667, 0.2368], ["C", 0.3333, 0.5, 0.2368], ["C", 0.5, 0.8333, 0.2368], ["C", 0.5, 0.3333, 0.2368], ["C", 0.6667, 0.6667, 0.2368], ["C", 0.8333, 0.0, 0.2368], ["C", 0.6667, 0.1667, 0.2368], ["C", 0.8333, 0.5, 0.2368], ["C", 0.0, 0.8333, 0.2368], ["C", 0.0, 0.3333, 0.2368], ["H", 0.1667, 0.6667, 0.2605], ["H", 0.3333, 0.0, 0.2605], ["H", 0.1667, 0.1667, 0.2605], ["H", 0.3333, 0.5, 0.2605], ["H", 0.5, 0.8333, 0.2605], ["H", 0.5, 0.3333, 0.2605], ["H", 0.6667, 0.6667, 0.2605], ["H", 0.8333, 0.0, 0.2605], ["H", 0.6667, 0.1667, 0.2605], ["H", 0.8333, 0.5, 0.2605], ["H", 0.0, 0.8333, 0.2605], ["H", 0.0, 0.3333, 0.2605], ["O", 0.9682, 0.7966, 0.7008], ["O", 0.165, 0.2948, 0.7499], ["Ga", 0.4722, 0.4874, 0.8258], ["Ga", 0.9616, 0.1844, 0.6859], ["O", 0.9201, 0.9644, 0.7563], ["Ga", 0.8542, 0.4941, 0.8416], ["O", 0.9684, 0.8636, 0.896], ["La", 0.7342, 0.7613, 0.9246], ["O", 0.251, 0.7355, 0.7914], ["O", 0.7932, 0.0192, 0.9165], ["O", 0.6851, 0.3003, 0.7599], ["Ga", 0.8986, 0.8584, 0.6689], ["O", 0.9677, 0.4587, 0.8696], ["O", 0.003, 0.5045, 0.6423], ["O", 0.8447, 0.1736, 0.7212], ["O", 0.8227, 0.1718, 0.9637], ["O", 0.0034, 0.0022, 0.642], ["O", 0.3312, 0.1648, 0.6431], ["O", 0.0786, 0.2297, 0.909], ["Ga", 0.4369, 0.809, 0.7657], ["O", 0.5728, 0.8767, 0.797], ["O", 0.486, 0.49, 0.9626], ["O", 0.358, 0.765, 0.8515], ["O", 0.3276, 0.6578, 0.6436], ["O", 0.957, 0.9514, 0.8307], ["Ga", 0.7499, 0.2822, 0.7233], ["O", 0.8369, 0.6556, 0.8402], ["Ga", 0.1712, 0.4558, 0.734], ["Ga", 0.0313, 0.8966, 0.7386], ["La", 0.1648, 0.5359, 0.8345], ["O", 0.1916, 0.8565, 0.9614], ["O", 0.968, 0.5157, 0.8075], ["O", 0.8224, 0.6847, 0.6449], ["Ga", 0.6644, 0.1721, 0.6594], ["O", 0.6011, 0.511, 0.7959], ["O", 0.5608, 0.6538, 0.6915], ["O", 0.4766, 0.3713, 0.8547], ["Ga", 0.2593, 0.2617, 0.6651], ["Ga", 0.3507, 0.052, 0.7661], ["O", 0.1693, 0.9633, 0.7866], ["O", 0.833, 0.9686, 0.6898], ["La", 0.8743, 0.4918, 0.9244], ["Ga", 0.2928, 0.8299, 0.8827], ["O", 0.2203, 0.0274, 0.7279], ["Ga", 0.5039, 0.6753, 0.6564], ["Ga", 0.961, 0.149, 0.9426], ["O", 0.2888, 0.0009, 0.8832], ["O", 0.4941, 0.5046, 0.6407], ["Ga", 0.2529, 0.8933, 0.8149], ["La", 0.706, 0.1575, 0.8015], ["Ga", 0.2595, 0.2238, 0.7267], ["La", 0.8787, 0.1799, 0.8728], ["La", 0.3081, 0.9493, 0.6835], ["La", 0.1753, 0.0466, 0.9215], ["Ga", 0.5308, 0.6408, 0.7308], ["Ga", 0.1472, 0.5534, 0.6682], ["Ga", 0.9939, 0.6266, 0.7156], ["O", 0.578, 0.6862, 0.8365], ["Ga", 0.7917, 0.9754, 0.7291], ["O", 0.1068, 0.4021, 0.6939], ["Ga", 0.5417, 0.8383, 0.838], ["O", 0.1699, 0.694, 0.6953], ["O", 0.5994, 0.1831, 0.6957], ["O", 0.7036, 0.5303, 0.9034], ["O", 0.4181, 0.948, 0.7454], ["O", 0.2794, 0.4135, 0.817], ["O", 0.7177, 0.2263, 0.9071], ["O", 0.342, 0.683, 0.9644], ["O", 0.3914, 0.2433, 0.7602], ["O", 0.3355, 0.1693, 0.9649], ["O", 0.2061, 0.6934, 0.9121], ["Ga", 0.3384, 0.8329, 0.9431], ["O", 0.9927, 0.0073, 0.9617], ["O", 0.6626, 0.3402, 0.9629], ["O", 0.0156, 0.4971, 0.9629], ["O", 0.6659, 0.3309, 0.6416], ["O", 0.8357, 0.1772, 0.6466], ["O", 0.9805, 0.7125, 0.7529], ["O", 0.3569, 0.6156, 0.7452], ["O", 0.3897, 0.3305, 0.6965], ["O", 0.5073, 0.002, 0.9639], ["O", 0.6591, 0.833, 0.6408], ["O", 0.8343, 0.6632, 0.9607], ["La", 0.7708, 0.7678, 0.8014], ["O", 0.4254, 0.2833, 0.9114], ["Ga", 0.6506, 0.0586, 0.9323], ["Ga", 0.5183, 0.4631, 0.8903], ["O", 0.9498, 0.2278, 0.8202], ["O", 0.1349, 0.7934, 0.846], ["O", 0.5049, 0.009, 0.6432], ["O", 0.6201, 0.8321, 0.7436], ["O", 0.1156, 0.1532, 0.6926], ["Ga", 0.0615, 0.6302, 0.7764], ["Ga", 0.4959, 0.3305, 0.949], ["Ga", 0.9841, 0.8301, 0.8569], ["O", 0.6208, 0.5339, 0.7355], ["O", 0.6537, 0.0264, 0.8503], ["O", 0.4683, 0.9286, 0.911], ["O", 0.0436, 0.5125, 0.7453], ["O", 0.8349, 0.4591, 0.7034], ["O", 0.6589, 0.8363, 0.9639], ["Ga", 0.5793, 0.3963, 0.7643], ["O", 0.4326, 0.0538, 0.8069], ["La", 0.1107, 0.1697, 0.7995], ["O", 0.7074, 0.3077, 0.837], ["La", 0.6382, 0.4731, 0.6822], ["La", 0.527, 0.1786, 0.8726], ["La", 0.2569, 0.4958, 0.9292], ["O", 0.1795, 0.8434, 0.6427], ["O", 0.4645, 0.59, 0.9022], ["O", 0.1414, 0.3089, 0.9646], ["O", 0.1734, 0.3379, 0.6416]]}, "structure_after_r2scan": {"lattice_angstrom": [[9.228, 5.328, 0.0], [-9.228, 5.328, 0.0], [0.0, 0.0, 45.198]], "sites_fractional": [["Si", 0.9996, 0.5001, 0.6069], ["Si", 0.167, 0.8339, 0.6074], ["Si", 0.001, 0.9982, 0.6065], ["Si", 0.168, 0.3323, 0.6058], ["Si", 0.3293, 0.6637, 0.6056], ["Si", 0.3326, 0.1638, 0.6067], ["Si", 0.4993, 0.4983, 0.6045], ["Si", 0.6663, 0.8338, 0.6052], ["Si", 0.4982, 0.9982, 0.6064], ["Si", 0.6669, 0.3335, 0.6056], ["Si", 0.8319, 0.6696, 0.608], ["Si", 0.8378, 0.1672, 0.6082], ["C", 0.1657, 0.6663, 0.5928], ["C", 0.3337, 0.9994, 0.5925], ["C", 0.1671, 0.1655, 0.5925], ["C", 0.3327, 0.4998, 0.5918], ["C", 0.497, 0.8315, 0.5926], ["C", 0.4994, 0.3314, 0.5923], ["C", 0.6665, 0.6666, 0.5919], ["C", 0.8344, 0.0012, 0.5931], ["C", 0.6689, 0.1655, 0.5934], ["C", 0.8332, 0.5021, 0.5935], ["C", 0.9997, 0.8317, 0.5929], ["C", 0.0003, 0.3328, 0.5932], ["Si", 0.1665, 0.6667, 0.5508], ["Si", 0.3332, 0.9999, 0.5508], ["Si", 0.1667, 0.1662, 0.5507], ["Si", 0.333, 0.5001, 0.5503], ["Si", 0.4988, 0.8327, 0.5506], ["Si", 0.4997, 0.3327, 0.5505], ["Si", 0.6671, 0.6667, 0.5505], ["Si", 0.8337, 0.0007, 0.5509], ["Si", 0.6675, 0.1663, 0.551], ["Si", 0.8335, 0.5011, 0.5511], ["Si", 0.9997, 0.8326, 0.5511], ["Si", 0.9996, 0.3327, 0.551], ["C", 0.1667, 0.5, 0.5368], ["C", 0.3333, 0.8333, 0.5368], ["C", 0.1667, 1.0, 0.5368], ["C", 0.3333, 0.3333, 0.5368], ["C", 0.5, 0.6667, 0.5368], ["C", 0.5, 0.1667, 0.5368], ["C", 0.6667, 0.5, 0.5368], ["C", 0.8333, 0.8333, 0.5368], ["C", 0.6667, 1.0, 0.5368], ["C", 0.8333, 0.3333, 0.5368], ["C", 0.0, 0.6667, 0.5368], ["C", 0.0, 0.1667, 0.5368], ["Si", 0.1667, 0.5, 0.4949], ["Si", 0.3333, 0.8333, 0.4949], ["Si", 0.1667, 1.0, 0.4949], ["Si", 0.3333, 0.3333, 0.4949], ["Si", 0.5, 0.6667, 0.4949], ["Si", 0.5, 0.1667, 0.4949], ["Si", 0.6667, 0.5, 0.4949], ["Si", 0.8333, 0.8333, 0.4949], ["Si", 0.6667, 1.0, 0.4949], ["Si", 0.8333, 0.3333, 0.4949], ["Si", 0.0, 0.6667, 0.4949], ["Si", 0.0, 0.1667, 0.4949], ["C", 0.1667, 0.6667, 0.4809], ["C", 0.3333, 0.0, 0.4809], ["C", 0.1667, 0.1667, 0.4809], ["C", 0.3333, 0.5, 0.4809], ["C", 0.5, 0.8333, 0.4809], ["C", 0.5, 0.3333, 0.4809], ["C", 0.6667, 0.6667, 0.4809], ["C", 0.8333, 0.0, 0.4809], ["C", 0.6667, 0.1667, 0.4809], ["C", 0.8333, 0.5, 0.4809], ["C", 0.0, 0.8333, 0.4809], ["C", 0.0, 0.3333, 0.4809], ["Si", 0.1667, 0.6667, 0.4392], ["Si", 0.3333, 0.0, 0.4392], ["Si", 0.1667, 0.1667, 0.4392], ["Si", 0.3333, 0.5, 0.4392], ["Si", 0.5, 0.8333, 0.4392], ["Si", 0.5, 0.3333, 0.4392], ["Si", 0.6667, 0.6667, 0.4392], ["Si", 0.8333, 0.0, 0.4392], ["Si", 0.6667, 0.1667, 0.4392], ["Si", 0.8333, 0.5, 0.4392], ["Si", 0.0, 0.8333, 0.4392], ["Si", 0.0, 0.3333, 0.4392], ["C", 1.0, 0.5, 0.4254], ["C", 0.1667, 0.8333, 0.4254], ["C", 0.0, 0.0, 0.4254], ["C", 0.1667, 0.3333, 0.4254], ["C", 0.3333, 0.6667, 0.4254], ["C", 0.3333, 0.1667, 0.4254], ["C", 0.5, 0.5, 0.4254], ["C", 0.6667, 0.8333, 0.4254], ["C", 0.5, 1.0, 0.4254], ["C", 0.6667, 0.3333, 0.4254], ["C", 0.8333, 0.6667, 0.4254], ["C", 0.8333, 0.1667, 0.4254], ["Si", 1.0, 0.5, 0.3835], ["Si", 0.1667, 0.8333, 0.3835], ["Si", 0.0, 0.0, 0.3835], ["Si", 0.1667, 0.3333, 0.3835], ["Si", 0.3333, 0.6667, 0.3835], ["Si", 0.3333, 0.1667, 0.3835], ["Si", 0.5, 0.5, 0.3835], ["Si", 0.6667, 0.8333, 0.3835], ["Si", 0.5, 1.0, 0.3835], ["Si", 0.6667, 0.3333, 0.3835], ["Si", 0.8333, 0.6667, 0.3835], ["Si", 0.8333, 0.1667, 0.3835], ["C", 0.1667, 0.6667, 0.3695], ["C", 0.3333, 0.0, 0.3695], ["C", 0.1667, 0.1667, 0.3695], ["C", 0.3333, 0.5, 0.3695], ["C", 0.5, 0.8333, 0.3695], ["C", 0.5, 0.3333, 0.3695], ["C", 0.6667, 0.6667, 0.3695], ["C", 0.8333, 0.0, 0.3695], ["C", 0.6667, 0.1667, 0.3695], ["C", 0.8333, 0.5, 0.3695], ["C", 0.0, 0.8333, 0.3695], ["C", 0.0, 0.3333, 0.3695], ["H", 0.1667, 0.6667, 0.3459], ["H", 0.3333, 0.0, 0.3459], ["H", 0.1667, 0.1667, 0.3459], ["H", 0.3333, 0.5, 0.3459], ["H", 0.5, 0.8333, 0.3459], ["H", 0.5, 0.3333, 0.3459], ["H", 0.6667, 0.6667, 0.3459], ["H", 0.8333, 0.0, 0.3459], ["H", 0.6667, 0.1667, 0.3459], ["H", 0.8333, 0.5, 0.3459], ["H", 0.0, 0.8333, 0.3459], ["H", 0.0, 0.3333, 0.3459], ["Si", 0.0034, 0.4996, 0.9992], ["Si", 0.1704, 0.8372, 0.9983], ["Si", 0.9977, 0.0, 0.9992], ["Si", 0.1612, 0.3282, 0.0006], ["Si", 0.3347, 0.6701, 0.0008], ["Si", 0.3319, 0.165, 0.0016], ["Si", 0.498, 0.5007, 0.9996], ["Si", 0.6646, 0.8332, 0.9997], ["Si", 0.5026, 0.0015, 0.0009], ["Si", 0.668, 0.3356, 0.0003], ["Si", 0.8338, 0.6656, 0.9974], ["Si", 0.8309, 0.1677, 0.0008], ["C", 0.1671, 0.6692, 0.0133], ["C", 0.3347, 0.0, 0.0142], ["C", 0.1648, 0.1641, 0.0142], ["C", 0.3307, 0.4994, 0.013], ["C", 0.5004, 0.8345, 0.0147], ["C", 0.4999, 0.3345, 0.014], ["C", 0.667, 0.6661, 0.0129], ["C", 0.8326, 0.0006, 0.0136], ["C", 0.6664, 0.1688, 0.0141], ["C", 0.8357, 0.5012, 0.0129], ["C", 0.0006, 0.8339, 0.0118], ["C", 0.9984, 0.3325, 0.0144], ["Si", 0.1665, 0.6674, 0.0553], ["Si", 0.3333, 0.9994, 0.0558], ["Si", 0.1658, 0.1658, 0.0558], ["Si", 0.3328, 0.4999, 0.0554], ["Si", 0.5, 0.8335, 0.0559], ["Si", 0.5003, 0.3338, 0.0557], ["Si", 0.6669, 0.6663, 0.055], ["Si", 0.8334, 0.0, 0.0555], ["Si", 0.6667, 0.1671, 0.0559], ["Si", 0.8339, 0.5004, 0.0551], ["Si", 0.0001, 0.8333, 0.0547], ["Si", 0.9995, 0.3332, 0.0558], ["C", 0.1667, 0.5, 0.0695], ["C", 0.3333, 0.8333, 0.0695], ["C", 0.1667, 1.0, 0.0695], ["C", 0.3333, 0.3333, 0.0695], ["C", 0.5, 0.6667, 0.0695], ["C", 0.5, 0.1667, 0.0695], ["C", 0.6667, 0.5, 0.0695], ["C", 0.8333, 0.8333, 0.0695], ["C", 0.6667, 1.0, 0.0695], ["C", 0.8333, 0.3333, 0.0695], ["C", 0.0, 0.6667, 0.0695], ["C", 0.0, 0.1667, 0.0695], ["Si", 0.1667, 0.5, 0.1114], ["Si", 0.3333, 0.8333, 0.1114], ["Si", 0.1667, 1.0, 0.1114], ["Si", 0.3333, 0.3333, 0.1114], ["Si", 0.5, 0.6667, 0.1114], ["Si", 0.5, 0.1667, 0.1114], ["Si", 0.6667, 0.5, 0.1114], ["Si", 0.8333, 0.8333, 0.1114], ["Si", 0.6667, 1.0, 0.1114], ["Si", 0.8333, 0.3333, 0.1114], ["Si", 0.0, 0.6667, 0.1114], ["Si", 0.0, 0.1667, 0.1114], ["C", 0.1667, 0.6667, 0.1254], ["C", 0.3333, 0.0, 0.1254], ["C", 0.1667, 0.1667, 0.1254], ["C", 0.3333, 0.5, 0.1254], ["C", 0.5, 0.8333, 0.1254], ["C", 0.5, 0.3333, 0.1254], ["C", 0.6667, 0.6667, 0.1254], ["C", 0.8333, 0.0, 0.1254], ["C", 0.6667, 0.1667, 0.1254], ["C", 0.8333, 0.5, 0.1254], ["C", 0.0, 0.8333, 0.1254], ["C", 0.0, 0.3333, 0.1254], ["Si", 0.1667, 0.6667, 0.1671], ["Si", 0.3333, 0.0, 0.1671], ["Si", 0.1667, 0.1667, 0.1671], ["Si", 0.3333, 0.5, 0.1671], ["Si", 0.5, 0.8333, 0.1671], ["Si", 0.5, 0.3333, 0.1671], ["Si", 0.6667, 0.6667, 0.1671], ["Si", 0.8333, 0.0, 0.1671], ["Si", 0.6667, 0.1667, 0.1671], ["Si", 0.8333, 0.5, 0.1671], ["Si", 0.0, 0.8333, 0.1671], ["Si", 0.0, 0.3333, 0.1671], ["C", 1.0, 0.5, 0.1809], ["C", 0.1667, 0.8333, 0.1809], ["C", 0.0, 0.0, 0.1809], ["C", 0.1667, 0.3333, 0.1809], ["C", 0.3333, 0.6667, 0.1809], ["C", 0.3333, 0.1667, 0.1809], ["C", 0.5, 0.5, 0.1809], ["C", 0.6667, 0.8333, 0.1809], ["C", 0.5, 1.0, 0.1809], ["C", 0.6667, 0.3333, 0.1809], ["C", 0.8333, 0.6667, 0.1809], ["C", 0.8333, 0.1667, 0.1809], ["Si", 1.0, 0.5, 0.2228], ["Si", 0.1667, 0.8333, 0.2228], ["Si", 0.0, 0.0, 0.2228], ["Si", 0.1667, 0.3333, 0.2228], ["Si", 0.3333, 0.6667, 0.2228], ["Si", 0.3333, 0.1667, 0.2228], ["Si", 0.5, 0.5, 0.2228], ["Si", 0.6667, 0.8333, 0.2228], ["Si", 0.5, 1.0, 0.2228], ["Si", 0.6667, 0.3333, 0.2228], ["Si", 0.8333, 0.6667, 0.2228], ["Si", 0.8333, 0.1667, 0.2228], ["C", 0.1667, 0.6667, 0.2368], ["C", 0.3333, 0.0, 0.2368], ["C", 0.1667, 0.1667, 0.2368], ["C", 0.3333, 0.5, 0.2368], ["C", 0.5, 0.8333, 0.2368], ["C", 0.5, 0.3333, 0.2368], ["C", 0.6667, 0.6667, 0.2368], ["C", 0.8333, 0.0, 0.2368], ["C", 0.6667, 0.1667, 0.2368], ["C", 0.8333, 0.5, 0.2368], ["C", 0.0, 0.8333, 0.2368], ["C", 0.0, 0.3333, 0.2368], ["H", 0.1667, 0.6667, 0.2605], ["H", 0.3333, 0.0, 0.2605], ["H", 0.1667, 0.1667, 0.2605], ["H", 0.3333, 0.5, 0.2605], ["H", 0.5, 0.8333, 0.2605], ["H", 0.5, 0.3333, 0.2605], ["H", 0.6667, 0.6667, 0.2605], ["H", 0.8333, 0.0, 0.2605], ["H", 0.6667, 0.1667, 0.2605], ["H", 0.8333, 0.5, 0.2605], ["H", 0.0, 0.8333, 0.2605], ["H", 0.0, 0.3333, 0.2605], ["O", 0.9636, 0.7816, 0.7006], ["O", 0.1668, 0.2828, 0.75], ["Ga", 0.4745, 0.4697, 0.8256], ["Ga", 0.9614, 0.1725, 0.6857], ["O", 0.9185, 0.9493, 0.7562], ["Ga", 0.8608, 0.4801, 0.8419], ["O", 0.9668, 0.8525, 0.8963], ["La", 0.7329, 0.7559, 0.9257], ["O", 0.2526, 0.7227, 0.7918], ["O", 0.7941, 0.0141, 0.917], ["O", 0.6857, 0.2852, 0.7602], ["Ga", 0.9014, 0.8503, 0.6684], ["O", 0.9793, 0.4511, 0.87], ["O", 0.0018, 0.4997, 0.6427], ["O", 0.8452, 0.1613, 0.7214], ["O", 0.8224, 0.1684, 0.964], ["O", 0.0026, 0.9981, 0.6423], ["O", 0.3313, 0.1613, 0.6432], ["O", 0.0764, 0.229, 0.909], ["Ga", 0.4376, 0.7966, 0.7658], ["O", 0.5717, 0.8631, 0.7974], ["O", 0.4866, 0.4875, 0.9628], ["O", 0.357, 0.7514, 0.8524], ["O", 0.3286, 0.654, 0.6441], ["O", 0.9528, 0.9301, 0.8301], ["Ga", 0.7489, 0.268, 0.7233], ["O", 0.8372, 0.6376, 0.8413], ["Ga", 0.172, 0.4426, 0.7338], ["Ga", 0.0283, 0.8819, 0.7377], ["La", 0.1713, 0.5221, 0.8348], ["O", 0.1922, 0.8558, 0.9616], ["O", 0.9723, 0.5035, 0.8078], ["O", 0.821, 0.6781, 0.6448], ["Ga", 0.6636, 0.1665, 0.6591], ["O", 0.6036, 0.492, 0.7961], ["O", 0.5623, 0.6484, 0.6916], ["O", 0.487, 0.3608, 0.855], ["Ga", 0.2622, 0.2596, 0.6651], ["Ga", 0.3503, 0.0392, 0.7661], ["O", 0.1719, 0.9517, 0.7872], ["O", 0.8366, 0.9584, 0.6901], ["La", 0.8725, 0.4885, 0.9257], ["Ga", 0.2824, 0.8184, 0.8817], ["O", 0.2181, 0.0143, 0.7278], ["Ga", 0.5054, 0.6697, 0.6564], ["Ga", 0.9615, 0.1473, 0.9429], ["O", 0.2869, 0.9937, 0.8837], ["O", 0.4938, 0.4995, 0.641], ["Ga", 0.254, 0.8798, 0.815], ["La", 0.7018, 0.1402, 0.8022], ["Ga", 0.2612, 0.2123, 0.7265], ["La", 0.8762, 0.1743, 0.8731], ["La", 0.3089, 0.9393, 0.6829], ["La", 0.1747, 0.0396, 0.9223], ["Ga", 0.5311, 0.6293, 0.7308], ["Ga", 0.1468, 0.5416, 0.6678], ["Ga", 0.9951, 0.6129, 0.7158], ["O", 0.575, 0.6692, 0.8357], ["Ga", 0.7912, 0.9631, 0.729], ["O", 0.1054, 0.3916, 0.6942], ["Ga", 0.5399, 0.8225, 0.8383], ["O", 0.1704, 0.6833, 0.6952], ["O", 0.599, 0.1713, 0.6959], ["O", 0.6988, 0.5249, 0.9055], ["O", 0.4185, 0.9359, 0.7459], ["O", 0.2794, 0.3915, 0.8187], ["O", 0.7186, 0.2218, 0.9082], ["O", 0.34, 0.68, 0.9643], ["O", 0.3933, 0.2303, 0.7598], ["O", 0.3354, 0.1678, 0.9652], ["O", 0.2025, 0.6911, 0.9127], ["Ga", 0.3377, 0.8304, 0.9428], ["O", 0.9942, 0.0064, 0.962], ["O", 0.6618, 0.3384, 0.9634], ["O", 0.0131, 0.4948, 0.9633], ["O", 0.665, 0.3261, 0.642], ["O", 0.8346, 0.1713, 0.6468], ["O", 0.984, 0.7015, 0.753], ["O", 0.3572, 0.6018, 0.7456], ["O", 0.392, 0.3251, 0.6968], ["O", 0.5061, 0.9992, 0.9643], ["O", 0.6579, 0.8292, 0.6411], ["O", 0.8343, 0.6614, 0.9612], ["La", 0.7707, 0.7497, 0.8013], ["O", 0.4247, 0.2745, 0.9116], ["Ga", 0.6505, 0.0523, 0.933], ["Ga", 0.5167, 0.4534, 0.8903], ["O", 0.9479, 0.2074, 0.8197], ["O", 0.1372, 0.7843, 0.8469], ["O", 0.5032, 0.0043, 0.6432], ["O", 0.6199, 0.8204, 0.7438], ["O", 0.1189, 0.1472, 0.6925], ["Ga", 0.0637, 0.6174, 0.7765], ["Ga", 0.4956, 0.3281, 0.949], ["Ga", 0.9809, 0.8148, 0.8575], ["O", 0.6235, 0.5249, 0.7357], ["O", 0.653, 0.0086, 0.8512], ["O", 0.469, 0.9266, 0.9112], ["O", 0.0459, 0.5004, 0.7454], ["O", 0.8327, 0.4468, 0.7043], ["O", 0.6586, 0.8344, 0.9642], ["Ga", 0.5812, 0.3826, 0.7635], ["O", 0.4338, 0.0414, 0.808], ["La", 0.1071, 0.1526, 0.7991], ["O", 0.719, 0.2902, 0.8397], ["La", 0.6419, 0.469, 0.682], ["La", 0.5261, 0.1645, 0.874], ["La", 0.2524, 0.4919, 0.9285], ["O", 0.1759, 0.8395, 0.643], ["O", 0.4554, 0.5761, 0.9011], ["O", 0.1412, 0.3084, 0.9646], ["O", 0.1744, 0.3361, 0.6421]]}, "definitions": "The barrier for holes is the channel's valence edge less the insulator's, and that for electrons is the insulator's conduction edge less the channel's. By our own rule, the glass's valence edge passes over one filled level for every 20 anions, which in oxides usually puts it 0.2 to 0.7 eV under the highest, and with nitrogen can put it further. Its conduction edge passes over up to as many empty levels that are spread over fewer than ten atoms.", "run_times": ["r²SCAN and HSE06 on the channel's crystal (8 atoms): 8 s on 16 vCPUs (Intel Xeon).", "melt, quench and vibrations of the glass with PET-MAD, 6 runs (110 atoms): 2,266 to 2,457 s each on 4 vCPUs (AMD EPYC).", "r²SCAN relaxation of the glass in the DFT code, 6 runs (110 atoms): 172 to 294 s each on 16 vCPUs (AMD EPYC, Intel Xeon).", "levels of the glass in the DFT code, once with HSE06 and twice with dielectric-dependent PBE0, 6 runs (110 atoms): 344 to 837 s each on 16 vCPUs (AMD EPYC, Intel Xeon).", "melt and quench of the insulator on the channel with PET-MAD, 10 runs (280 atoms): 800 to 2,913 s each on 16 vCPUs (AMD EPYC).", "r²SCAN relaxation of the stack in the DFT code, 10 runs (376 atoms): 217 to 989 s each on 16 vCPUs (AMD EPYC, Intel Xeon)."]}